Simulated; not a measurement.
{"material": "amorphous Al₅₀Ge₅₀ oxide", "nominal_atomic_percent": {"Al": 18.18, "Ge": 18.18, "O": 63.64}, "how_its_cells_were_made": "The learned potential PET-MAD-S 1.6 cooled 6 melts of about 99 atoms (starting temperature 3200 to 3900 K) at 71 to 87 K/ps, with its pressure corrected to DFT's, to 45% of their starting temperature, and then to 300 K in a few ps. VASP, in r²SCAN+rVV10 without spin, then relaxed each glass's atoms and volume at 0 K. Springs kept the hot anions from pairing. So fast a quench leaves more disorder than a real glass has, and the composition may really crystallise or unmix.", "cell": "Number 4 of 6. One cell's values scatter about the glass's.", "atoms_in_the_cell": {"Al": 18, "Ge": 18, "O": 63}, "structure": {"method": "A learned potential's quench, last relaxed in r²SCAN+rVV10 by our DFT code.", "cubic_cell_side_angstrom": 10.419, "positions_angstrom": {"Al": [[9.89, 6.19, 4.61], [0.59, 4.83, 7.19], [7.49, 0.88, 4.73], [8.55, 8.04, 7.98], [0.32, 8.3, 3.01], [1.17, 9.2, 8.14], [2.42, 10.34, 5.14], [9.85, 3.31, 0.6], [8.15, 5.31, 8.73], [3.58, 8.17, 8.56], [8.86, 3.35, 6.25], [7.65, 8.69, 4.25], [4.39, 3.8, 2.93], [6.46, 9.47, 1.93], [5.69, 6.47, 3.24], [8.91, 0.14, 0.98], [3.51, 0.8, 1.98], [5.13, 4.42, 8.94]], "Ge": [[1.96, 7.27, 5.8], [3.57, 8.64, 2.67], [2.02, 4.61, 9.86], [0.43, 1.13, 2.8], [6.21, 2.07, 7.4], [1.64, 7.61, 0.36], [6.04, 6.86, 6.54], [8.39, 0.48, 8.48], [1.3, 5.01, 2.39], [5.34, 9.67, 6.58], [4.04, 4.86, 5.86], [10.1, 10.35, 6.04], [2.03, 2.49, 6.57], [9.04, 3.46, 3.37], [7.06, 4.61, 0.93], [5.72, 1.82, 0.76], [8.69, 7.35, 0.71], [3.61, 1.01, 8.79]], "O": [[9.27, 4.62, 7.54], [9.06, 4.68, 4.72], [3.37, 6.41, 5.37], [10.01, 9.94, 2.37], [5.97, 6.09, 4.96], [2.3, 2.03, 8.27], [2.2, 7.85, 7.44], [1.31, 10.4, 6.78], [9.2, 1.18, 7.04], [7.19, 1.67, 8.84], [5.56, 4.98, 2.24], [8.57, 4.2, 10.2], [4.05, 7.07, 2.96], [3.25, 10.18, 3.49], [7.7, 6.18, 1.51], [10.06, 4.47, 2.0], [9.51, 0.26, 9.75], [9.19, 7.7, 4.04], [7.0, 10.28, 3.43], [1.5, 8.52, 4.65], [5.11, 8.06, 7.65], [6.25, 0.85, 5.99], [7.95, 8.94, 0.94], [5.08, 0.39, 7.99], [4.76, 2.1, 2.31], [1.94, 8.46, 1.94], [9.97, 8.83, 7.24], [2.91, 1.63, 5.41], [5.99, 3.37, 0.12], [7.51, 9.42, 8.15], [6.48, 8.53, 5.69], [7.66, 3.47, 2.27], [4.67, 9.62, 1.61], [6.58, 7.97, 2.98], [7.17, 3.38, 6.79], [2.85, 9.81, 8.84], [4.14, 1.24, 0.07], [3.27, 7.48, 10.1], [0.67, 8.47, 9.66], [8.36, 2.35, 4.68], [0.5, 6.24, 6.06], [8.61, 9.97, 5.16], [10.25, 7.45, 1.44], [2.56, 4.21, 6.62], [4.82, 2.86, 8.08], [4.6, 3.78, 4.67], [3.7, 4.5, 9.89], [0.88, 6.28, 3.52], [7.64, 6.66, 7.27], [1.26, 5.5, 8.62], [1.86, 1.19, 1.82], [9.55, 1.77, 1.47], [3.8, 9.46, 5.86], [1.68, 5.82, 0.82], [0.23, 2.72, 3.59], [8.81, 6.95, 9.4], [5.03, 5.42, 7.28], [0.38, 3.16, 6.44], [6.93, 0.62, 0.98], [6.52, 5.4, 9.5], [2.7, 4.09, 2.65], [0.67, 0.41, 4.53], [1.02, 3.3, 10.36]]}}, "density": {"method": "The volume that VASP's r²SCAN+rVV10 gave after the learned potential's quench.", "known_error": "It was 4% from the measured density (root mean square) in 45 oxide glasses and dense films.", "g_per_cm3": 4.11}, "thermal_conductivity": {"method": "Calculated by the harmonic theory of Allen and Feldman, in r²SCAN+rVV10 without spin, by our plane-wave PAW DFT code. That relaxed the cell's atoms again at its volume, to 0.003 eV/Å, and found its force constants by perturbation theory, at 500 eV and Γ. They were interpolated to 4×4×4 wavevectors, with the long-ranged forces of the Born charges. A mode's diffusivity sums its couplings to the others by the heat flux, and we gave that sum's delta function a Gaussian's standard deviation of 1.4 meV, which is four spacings of the lower half of the modes. The modes have Bose–Einstein statistics, and the structure is frozen at every temperature. Anharmonicity, the long free paths of sound waves, any electrons' heat and a film's interfaces are left out.", "known_error": "It usually reads low, and it failed its check on films. For about 55 bulk oxide glasses at room temperature, it gave a median 0.8 of the measured value, and 0.65 to 1.1 for eight in ten. About a quarter of those were measured as diffusivities, which we multiplied by our own heat capacities. For 19 oxide and nitride films the median was 0.8 too, but that range was 0.5 to 1.6, and it predicted the changes between one laboratory's films no better than assuming none. In–Zn and In–Ga–Zn oxides read 0.45 to 0.75, and no oxide of Hf or Zr could be checked. Other temperatures are nearly unchecked, and the cold values can be much lower still, as Si₃N₄'s was at 100 K.", "at_300_k_w_per_m_k": 1.0, "along_x_y_and_z_at_300_k_w_per_m_k": [1.01, 1.04, 0.961], "by_temperature_w_per_m_k": {"100 K": 0.462, "150 K": 0.67, "200 K": 0.82, "250 K": 0.927, "300 K": 1.0, "400 K": 1.1, "500 K": 1.16, "600 K": 1.2}}, "dielectric_response": {"method": "Perturbation theory in r²SCAN+rVV10 by our DFT code, on a shifted 2×2×2 mesh, with the ions' part from the harmonic modes at Γ. One soft mode can dominate that part in a cell.", "known_error": "These weren't themselves checked against measurements. In 356 oxide cells both constants were a median 2% above those of a method in VASP, whose static constant erred by about 25% against measured oxides. That one was 1.6 to 1.8 times too high for five of nine films with much La or Zr, and only 0.4 to 0.6 of the four highest measured constants, those of Nb₂O₅, SrTa₂O₆, LaLuO₃ and a bismuth borate.", "electronic_dielectric_constant": 3.1, "static_dielectric_constant": 9.39, "mean_born_charges_e": {"Al": 2.93, "Ge": 3.48, "O": -1.83}}, "run_times": ["r²SCAN+rVV10 relaxation, perturbation theory with a field and Allen–Feldman sums in our DFT code (99 atoms): 397 s on 16 vCPUs (AMD EPYC)."]}